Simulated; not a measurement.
{"formula": "PtCuSi", "space_group": "Pnma", "property": "optical response and colour of a metal", "method": {"name": "r²SCAN", "program": "dft", "known_error": "In our tests on 21 metals, its reflectance near 633 nm missed the measured one by 4 percentage points in the median, but by 19 to 28 in copper, TiN and AuAl₂, and in an earlier test by 38 in VN."}, "notes": ["The spectrum is that of independent particles, without local fields or spin–orbit coupling. The free electrons' damping isn't calculated, but taken as 0.1 eV. The transitions between bands are smeared by 0.1 eV, and their lifetimes, which would smooth peaks and dips, are left out.", "A reflectance is a flat surface's at normal incidence, and the colour is that of its mirror reflection in daylight. They and ε are means over polarisations. The film is free-standing and has that mean ε, and the sunlight is AM1.5G. The sphere is far smaller than the wavelength, and a value for a range is a mean over photon energy.", "r²SCAN puts the filled d bands of Cu too high, so any transitions from them begin too low, in a true metal by some tenths of an eV.", "The lowest plasmon is taken as the first energy at which ε₁ rises through zero with an ε₂ under 2, or under 5 if that zero is sharp. The strongest peak of energy loss can lie far higher. Over 8 eV ε₁ often grazes zero, so the plasmon can be many eV wide, and another zero could have counted. Its energy hasn't been tested against measurement."], "structure": {"cell": {"a": 6.294, "b": 3.941, "c": 6.946}, "sites": [["Pt", "4c", 0.1577, 0.25, 0.0131], ["Cu", "4c", 0.0653, 0.25, 0.6184], ["Si", "4c", 0.2945, 0.25, 0.3289]], "relaxed_in": "r²SCAN", "starting_structure": "a calculated one from the Alexandria database"}, "values": {"unscreened_plasma_energy_of_free_electrons_eV": 4.84, "least_unscreened_plasma_energy_over_polarisations_eV": 3.89, "polarisation_of_plasmon_and_onset": "along b", "lowest_plasmon_eV": 19.62, "interband_onset_eV": null, "reflectance_percent": {"450 nm": 49, "550 nm": 49, "633 nm": 52, "650 nm": 53}, "permittivity_at_633_nm": {"ε1": -1.7, "ε2": 17}, "interband_ε2": {"0.5 eV": 51, "0.75 eV": 41, "1 eV": 32, "1.25 eV": 22, "1.5 eV": 20, "2 eV": 17, "3 eV": 11, "5 eV": 8.9}, "plasmonic_quality_−ε1/ε2_at_633_nm": 0.1, "colour_CIELAB": {"L*": 76, "a*": 2, "b*": 2, "C*": 2}, "sunlight_absorbed_by_an_opaque_piece_percent": 42, "daylight_through_a_10_nm_film_percent": 29, "width_of_hyperbolic_range_eV": 0.0, "absorption_of_a_small_sphere_in_water_um2_per_um3": {"400 to 700 nm": 17, "700 to 1350 nm": 6.1}, "mean_interband_ε2_from_800_to_2500_nm": 32}, "ground_state": {"method": "r²SCAN", "program": "dft", "energy_above_hull_meV_per_atom": 70, "magnetic_order": "none"}, "notes_on_the_results": {"notes": ["The free electrons' plasma energy is 4.84 eV (3.9 along a, 6.2 along b and 4.1 along c). The plasmon is given for light polarised along b, where the crystal conducts best. That polarisation's ε₁ first rises through zero at 3.51 eV, but with an ε₂ of 8.7 that is too damped to count as a plasmon. The lowest zero that is sharp, or has little loss, is the plasmon at 19.62 eV.", "For light polarised along b, the ε₂ of the transitions between bands is already over 1 at 0.3 eV, the lowest energy that is looked at, so no onset is given. A clear window, in which it stays under 1 just above the plasmon, is looked for only where the plasmon lies under 5 eV.", "At 633 nm, by axis, ε is 3.2 + 11i along a, −5.2 + 15i along b and −3.2 + 26i along c. Depending on the polarisation, it reflects 40% along a, 57% along b and 60% along c, a contrast of 20 points.", "The absorption of a small sphere of it in water has no strong, clear peak between 0.5 and 5 eV, but rises to 53 μm² per μm³ by 5 eV. The sphere's plasmon needs ε₁ near −3.5 and a small ε₂.", "From 1.29 eV to 3.50 eV, ε₁ is negative for one polarisation and positive for another, and that is the widest of several such stretches. But to count as hyperbolic it has to be larger in size than ε₂ in both, and no such range is 0.05 eV wide. Within that stretch it comes nearest at 2.06 eV, where ε is 3.6 + 11i along a, −4.7 + 15i along b and −3.7 + 23i along c."]}, "run_times": {"this_property": ["r²SCAN single point with independent-particle optics (12 atoms, 360 k-points, 180-point k-mesh for the optics, 158 bands, k·p interpolation between the k-points): 2.9 min on 4 vCPUs (Intel Xeon)."]}}